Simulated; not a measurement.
{"formula": "Rb2HfBr2F4", "space_group": "I4/mmm", "property": "refractive index and optical absorption", "method": {"name": "r²SCAN+rVV10 by independent particles, moved to HSE06's gap, without excitons, local fields, phonons or spin–orbit coupling", "program": "dft", "known_error": "In our tests on 54 crystals with direct gaps over 1.2 eV, it missed the refractive index measured below the gap by 3% on average, while Abbe numbers were about a quarter too high, and absorption near the edge was often only half the measured."}, "notes": ["The onsets rest on HSE06's gap, which is too narrow in such halides, and leave out excitons, which lower a real edge and so take back part of that error. In our tests on five, that gap lay from 1.5 eV under the measured edge of absorption to 0.3 above it.", "Coordinates of k are in the reciprocal axes of the conventional cell.", "The remaining notes are on the crystal's structure and ground state.", "The gap of a halide in r²SCAN+rVV10 is typically 25 to 35% too narrow, by our tests.", "With spin–orbit coupling a gap in r²SCAN+rVV10 is usually too narrow, so it needn't be nearer the real one than the gap without."], "caution": "Some of these results are doubtful; see the notes after them.", "values": {"refractive_index_at_long_wavelengths": 1.58, "electronic_permittivity": 2.48, "refractive_index_at_589_nm": 1.59, "refractive_index_at_589_nm_by_polarisation": {"across c": 1.56, "along c": 1.67}, "birefringence_at_long_wavelengths": 0.097, "birefringence_at_589_nm": 0.108, "abbe_number": 45, "onset_of_direct_absorption_at_1_per_μm_eV": 6.73, "onset_above_band_gap_eV": 0.0, "onset_of_direct_absorption_at_10_per_μm_eV": 6.75, "direct_absorption_at_589_nm_per_μm": 0, "efficiency_of_an_ideal_solar_cell_0.5_μm_thick_by_direct_absorption_percent": 0.0}, "structure": {"cell": {"a": 7.139, "c": 9.15}, "sites": [["Rb", "4d", 0, 0.5, 0.25], ["Hf", "2a", 0, 0, 0], ["Br", "4e", 0, 0, 0.2904], ["F", "8i", 0.2776, 0, 0]], "relaxed_in": "r²SCAN+rVV10", "starting_structure": "a calculated one, made by putting other elements into a structure from the Materials Project or the Crystallography Open Database and relaxing it with the learned potential PET-OMat"}, "ground_state": {"method": "r²SCAN+rVV10", "program": "dft", "energy_above_hull_meV_per_atom": 61, "magnetic_order": "none"}, "notes_on_the_results": {"notes": ["Every transition is moved up by 0.77 eV, which makes the least direct gap 6.73 eV, as in HSE06. That is also its band gap.", "The transition across r²SCAN+rVV10's least direct gap, at the zone-boundary point k = (0.5, 0, 0.5), is forbidden or nearly so: its Kane energy 2|p|²/m is under 0.01 eV. The first transition at that point whose mean Kane energy is 1 eV or more lies 0.07 eV higher. But absorption is strong just above that gap, so the transition across the least direct gap doesn't describe the edge.", "Up to 14 eV, the mean ε₂, smoothed by 0.1 eV, has 6 peaks, of which the lowest in energy and the most prominent are 3.2 at 6.9 eV, 2.6 at 7.9 eV, 3.3 at 9.1 eV and 2.2 at 11.2 eV.", "Spin–orbit coupling, which is left out, narrows the least direct gap by 0.12 eV, and may move the onsets by as much."]}, "run_times": {"this_property": ["HSE06 single point with band energies (9 atoms, 3×3×3 k-mesh, bands at 6 k-points): 9 s on 16 vCPUs (AMD EPYC).", "r²SCAN+rVV10 single point with independent-particle optics (9 atoms, 75 k-points, 94 bands, k·p interpolation between the k-points): 28 s on 4 vCPUs (AMD EPYC).", "r²SCAN+rVV10 single point with independent-particle optics (9 atoms, 75 k-points, 1 k-point for the optics, 32 empty bands): 16 s on 4 vCPUs (AMD EPYC).", "Together these used 5.3 vCPU-minutes."]}}